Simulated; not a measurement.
{"formula": "NbFe2Ru", "space_group": "F-43m", "property": "relaxed structure and formation energy", "method": {"name": "r²SCAN", "program": "dft", "known_error": "On magnetic metals in our tests, it missed measured formation enthalpies by 0.08 eV per atom and volumes by 2% on average. Its competing phases and elements may have used any of our builds. Put on one zero, their energies agreed within 0.13 meV per atom in nine of ten, but about one magnetic run in fifty ended in another state."}, "notes": ["A learned potential took the relaxation's first steps, and DFT finished it. No distortion of lower symmetry was looked for, except any that an order of spins or orbitals brings, so the crystal may be unstable against one.", "The hull is built from a list of measured and predicted phases of these elements, in the same method. Most of those were relaxed by a learned potential and then loosely by DFT, which in a few left the potential's cell as it was.", "In our tests the cohesive energies of 22 transition metals missed by 0.4 eV per atom on average, and a compound carries its elements' errors in proportion.", "The states at the Fermi level are averaged over about 0.1 eV.", "A label such as Fe1 counts that element's sites, in the structure's order.", "The formation energy is relative to bcc Nb, ferromagnetic bcc Fe and hcp Ru.", "Our list of phases has no other structure of this formula, so none was compared.", "r²SCAN puts the magnetic metals Cr, Fe and Co too low in energy beside many of their compounds, so one that has been made can seem unstable, most of all where that element is among its competing phases. In our tests, the formation energies of CoSb, Co₂P, Zr₂Co, HfCo₂, FeGe, FeSi and Cr₃Si lay about 0.1 to 0.2 eV per atom above measured ones, but those of Pt's alloys with Cr or Fe (CrPt₃, FePt, FePt₃ and Fe₃Pt) lay about as far below.", "r²SCAN can give a metal moments that are too large, or that the real one lacks, and can choose the wrong order."], "values": {"formation_energy_eV_per_atom": -0.085, "energy_above_hull_meV_per_atom": 69, "cohesive_energy_eV_per_atom": 5.6, "band_gap_eV": 0.0, "states_at_fermi_level_per_eV_per_atom": 0.36, "unenhanced_sommerfeld_coefficient_mJ_per_K2_per_mol_of_atoms": 0.85, "density_g_per_cm3": 9.18, "volume_Å3_per_atom": 13.83, "magnetic_order": "ferromagnetic", "kind_of_order_is_decided_in_this_method": true, "net_moment_μB_per_formula_unit": 5.05, "dimensions_of_bonding": 3, "is_polar": false, "nearest_neighbours_Å": {"Fe–Fe": 2.62, "Fe–Ru": 2.62, "Nb–Fe": 2.62}, "neighbours": {"Nb": "10 Fe (4 at 2.62 and 6 at 3.02 Å) and 4 Ru at 2.62 Å", "Fe1": "4 Fe at 2.62 Å, 4 Ru at 2.62 Å and 6 Nb at 3.02 Å", "Fe2": "4 Fe at 2.62 Å, 4 Nb at 2.62 Å and 6 Ru at 3.02 Å", "Ru": "10 Fe (4 at 2.62 and 6 at 3.02 Å) and 4 Nb at 2.62 Å"}, "lowest_mixture_of_other_formulas": [{"formula": "NbRu", "space_group": "Immm", "share_of_atoms": 0.5, "formation_energy_eV_per_atom": -0.309, "structure_is_by_analogy": true}, {"formula": "Fe", "share_of_atoms": 0.5}], "energy_above_that_mixture_meV_per_atom": 69}, "structure": {"cell": {"a": 6.048}, "sites": [["Nb", "4a", 0, 0, 0], ["Fe", "4b", 0.5, 0.5, 0.5], ["Fe", "4c", 0.25, 0.25, 0.25], ["Ru", "4d", 0.75, 0.75, 0.75]], "relaxed_in": "r²SCAN", "before_relaxation": {"source": "a calculated one from the Open Quantum Materials Database", "space_group": "F-43m", "cell": {"a": 6.051}, "sites": [["Nb", "4a", 0, 0, 0], ["Fe", "4b", 0.5, 0.5, 0.5], ["Fe", "4c", 0.25, 0.25, 0.25], ["Ru", "4d", 0.75, 0.75, 0.75]]}}, "run_times": {"relaxation_and_ground_state": ["The learned potential PET-OMat, first guess at the structure, which DFT may not use (4 atoms): 9 s on 4 vCPUs (AMD EPYC).", "r²SCAN single point, 3 runs (4 atoms, spin-polarised): from 11 s (6×6×6 k-mesh) to 12 s (8×8×8 k-mesh, light settings) on 4 vCPUs (AMD EPYC), summing to 34 s.", "r²SCAN relaxation (4 atoms, 9×9×9 k-mesh, spin-polarised, 4 steps): 12 s on 4 vCPUs (AMD EPYC).", "r²SCAN relaxation, 3 runs (spin-polarised): from 12 s (8 atoms, 392 k-points, 6 steps) to 21 s (8 atoms, 360 k-points, 6 steps) on 16 vCPUs (AMD EPYC), summing to 47 s.", "r²SCAN single point, 15 runs: from 6 s (4 atoms, 8×8×8 k-mesh, light settings) to 41 s (16 atoms, 128 k-points, spin-polarised, light settings) on 4 vCPUs (AMD EPYC), summing to 4.3 min.", "r²SCAN single point with band energies (4 atoms, 16×16×16 k-mesh, bands at 132 k-points, spin-polarised): 26 s on 4 vCPUs (AMD EPYC).", "Together these used 35 vCPU-minutes."]}}